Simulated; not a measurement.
{"formula": "La6Sn2Si", "space_group": "Amm2", "property": "surface energy and work function", "of": {"face": "(0 1 0)", "termination": "half a plane of La2Si, with La at 1.55 Å beneath it as cut"}, "method": {"name": "r²SCAN on a slab", "program": "dft"}, "notes": ["The cut leaves half of one plane on each side, and a face that ends in a whole plane can have very different values.", "The slab is bare and stoichiometric. A learned potential (PET-OMat) chose its cut and starting positions, from which r²SCAN relaxed it.", "The values leave out spin–orbit coupling."], "caution": "Some of these results are doubtful; see the notes after them.", "structure": {"cell": {"a": 4.535, "b": 14.713, "c": 8.687}, "sites": [["La", "2a", 0, 0, 0], ["La", "2b", 0.5, 0, 0.2673], ["La", "4d", 0, 0.1052, 0.5867], ["La", "4e", 0.5, 0.2007, 0.9264], ["Sn", "4d", 0, 0.1816, 0.2185], ["Si", "2b", 0.5, 0, 0.7614]], "relaxed_in": "r²SCAN", "starting_structure": "a calculated one from the Alexandria database", "slab": {"atoms": 36, "thickness_A": 14.7, "surface_cell": {"a": 4.53, "b": 17.37, "gamma": 90.0}}}, "values": {"surface_energy_J_per_m2": null, "work_function_eV": null}, "ground_state": {"method": "r²SCAN", "program": "dft", "energy_above_hull_meV_per_atom": 40, "magnetic_order": "ferromagnetic", "kind_of_order_is_decided_in_this_method": false}, "notes_on_the_results": {"notes": ["More than 3.5 Å below the face, neighbouring atoms move 0.6 Å against each other as the slab relaxes, so it may no longer be a piece of this crystal. So its figures are unreliable, and none is given as a value.", "The cut breaks 15.2 La–La (3.10 to 3.91 Å), 7.6 La–Si (3.14 to 3.28 Å) and 7.6 La–Sn (3.28 to 3.53 Å) bonds per nm², for the two new faces together.", "The remaining notes are on the crystal's structure and ground state.", "Started from a learned potential's guess instead, DFT relaxes the crystal into another form, with space group P-62m and 33.39 Å³ per atom, which is 40 meV per atom lower.", "The crystal lies 40 meV per atom above another structure of this formula, one from Alexandria in space group P-62m.", "The magnetic order is undecided, since a rougher run with opposed spins, which are slight within the atomic spheres, ended near or below parallel spins and wasn't followed up. DFT often gives a metal weak moments that the real one lacks, so this one's may not be real."], "on_the_method": {"known_error": "None applies, since it gives no value."}}, "run_times": {"this_property": ["The learned potential PET-OMat, first guess at the structure, which DFT may not use (9 atoms): 9 s on 4 vCPUs (Intel Xeon).", "The learned potential PET-OMat, screening and relaxations of candidate slabs, 3 runs (at most 96 atoms): from 46 s (1 face) to 3.6 min (13 faces) on 16 vCPUs (AMD EPYC), summing to 5.2 min.", "r²SCAN relaxation in a fixed cell, 5 runs (spin-polarised, cell with vacuum): from 2.9 min (18 atoms, 40 k-points, 7 steps) to 34 min (36 atoms, 24 k-points, 11 steps) on 16 vCPUs (Intel Xeon), summing to 59 min.", "r²SCAN single point, 9 runs (spin-polarised): from 3.5 min (18 atoms, 84 k-points, cell with vacuum) to 14 min (36 atoms, 48 k-points, cell with vacuum) on 16 vCPUs (Intel Xeon), summing to 60 min.", "Together these used 33 vCPU-hours.", "These runs were for 5 cuts of its faces together."]}}